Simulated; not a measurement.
{"formula": "GdPd", "space_group": "Cmcm", "property": "relaxed structure and formation energy", "method": {"name": "r²SCAN", "program": "dft", "known_error": "On alloys and other crystals with few anions or none in our tests, it missed measured formation enthalpies by 0.05 eV per atom and volumes by 1.5% on average. Its competing phases and elements may have used one too. Put on one zero, their energies agreed within 0.13 meV per atom in nine of ten, but about one magnetic run in fifty ended in another state."}, "notes": ["A learned potential took the relaxation's first steps, and DFT finished it. No distortion of lower symmetry was looked for, except any that an order of spins or orbitals brings, so the crystal may be unstable against one.", "The hull is built from a list of measured and predicted phases of these elements, in the same method. Most of those were relaxed by a learned potential and then loosely by DFT, which in a few left the potential's cell as it was.", "In our tests the cohesive energies of 22 transition metals missed by 0.4 eV per atom on average, and a compound carries its elements' errors in proportion.", "The states at the Fermi level are averaged over about 0.1 eV.", "r²SCAN can choose the wrong magnetic order in a metal."], "caution": "Some of these results are doubtful; see the notes after them.", "structure": {"cell": {"a": 3.781, "b": 10.667, "c": 4.533}, "sites": [["Gd", "4c", 0, 0.1375, 0.25], ["Pd", "4c", 0, 0.4145, 0.25]], "relaxed_in": "r²SCAN", "before_relaxation": {"source": "a measured one from the Crystallography Open Database", "space_group": "Cmcm", "cell": {"a": 3.736, "b": 10.55, "c": 4.548}, "sites": [["Gd", "4c", 0, 0.14, 0.25], ["Pd", "4c", 0, 0.415, 0.25]]}}, "values": {"formation_energy_eV_per_atom": -0.85, "energy_above_hull_meV_per_atom": 0, "cohesive_energy_eV_per_atom": 4.91, "band_gap_eV": 0.0, "states_at_fermi_level_per_eV_per_atom": 0.66, "unenhanced_sommerfeld_coefficient_mJ_per_K2_per_mol_of_atoms": 1.56, "density_g_per_cm3": 9.58, "volume_Å3_per_atom": 22.85, "magnetic_order": "ferromagnetic", "kind_of_order_is_decided_in_this_method": false, "net_moment_μB_per_formula_unit": 7.43, "dimensions_of_bonding": 3, "is_polar": false, "nearest_neighbours_Å": {"Pd–Pd": 2.91, "Gd–Pd": 2.95}, "neighbours": {"Gd": "7 Pd (1 at 2.95, 4 at 3.00 and 2 at 3.04 Å) and 8 Gd (2 at 3.71, 2 at 3.78 and 4 at 3.80 Å)", "Pd": "2 Pd at 2.91 Å and 7 Gd (1 at 2.95, 4 at 3.00 and 2 at 3.04 Å)"}, "lowest_mixture_of_other_formulas": [{"formula": "Gd3Pd4", "space_group": "R-3", "share_of_atoms": 0.583, "formation_energy_eV_per_atom": -0.864, "structure_is_by_analogy": true}, {"formula": "Gd3Pd2", "space_group": "C2/m", "share_of_atoms": 0.417, "formation_energy_eV_per_atom": -0.68, "structure_is_by_analogy": true}], "energy_above_that_mixture_meV_per_atom": -62}, "measured": ["Measured at an unlisted temperature: a = 3.736 Å, b = 10.550 Å and c = 4.548 Å (Comptes Rendus Hebdomadaires des Seances de l'Academie des Sciences, Serie B 266, 1483, 1968; COD 1522695). The relaxed volume is 2.0% larger. In the measured cell, the relaxed fractional coordinates put every atom within 0.03 Å of its measured place.", "The measured enthalpy of formation is −0.856 eV per atom, by direct synthesis calorimetry, taken here to be of the form with space group Cmcm (Guo and Kleppa, Journal of Alloys and Compounds, 1995).", "The measured magnetic order is ferromagnetic, at 4.2 K, by magnetisation and heat capacity (Barclay et al., Los Alamos National Laboratory Report LA-UR-84-1053, 1984).", "The measured Curie temperature is 40 K, from the heat capacity (Barclay et al., Los Alamos National Laboratory Report LA-UR-84-1053, 1984).", "A measured enthalpy of formation is usually for about 298 K, and from the elements in their standard states. It includes zero-point motion and the heat that the compound and its elements take up from 0 K, which a calculated formation energy leaves out.", "A real order can be non-collinear, or repeat over a longer distance than any of the few arrangements that are calculated.", "Measured: formation enthalpy -165 kJ/mol (298 K, high temperature calorimetry).", "Measured: formation enthalpy -165.2 kJ/mol (powder, direct synthesis calorimetry).", "Measured: formation enthalpy -165.2 kJ/mol, or -0.8561 eV/atom (powder, direct synthesis calorimetry).", "Measured: volume 22.41 Å³/atom (diffraction)."], "notes_on_the_results": {"notes": ["The formation energy is relative to ferromagnetic hcp Gd and fcc Pd (ferromagnetic in r²SCAN, unlike the real metal; the moments lower it by about 10 meV per atom).", "Another structure of this formula, one built by analogy with a form of GdPt, in space group Pnma, lies 3 meV per atom above the crystal, which counts as a tie, and has nearly the same volume.", "The relaxed crystal is itself among the listed phases, one from the Materials Project, and the Materials Project or the COD lists a sample in its space group.", "The magnetic order is undecided, since the lowest states are too close to rank with confidence."]}, "run_times": {"relaxation_and_ground_state": ["r²SCAN single point, 13 runs (spin-polarised): from 6 s (4 atoms, 120 k-points) to 48 s (8 atoms, 270 k-points, light settings) on 4 vCPUs (AMD EPYC), summing to 5.3 min.", "r²SCAN single point (8 atoms, 1,280 k-points, spin-polarised): 24 s on 16 vCPUs (AMD EPYC).", "r²SCAN relaxation, 4 runs (spin-polarised): from 7 s (4 atoms, 420 k-points, 5 steps) to 66 s (8 atoms, 1,280 k-points, 4 steps) on 16 vCPUs (AMD EPYC), summing to 2.3 min.", "r²SCAN single point with band energies (4 atoms, 2,560 k-points, bands at 406 k-points, spin-polarised): 18 s on 16 vCPUs (AMD EPYC).", "Together these used 70 vCPU-minutes."]}}